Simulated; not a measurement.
{"formula": "Ag6Zn7", "space_group": "R-3m", "property": "optical response and colour of a metal", "method": {"name": "r²SCAN", "program": "dft", "known_error": "In our tests on 21 metals, its reflectance near 633 nm missed the measured one by 4 percentage points in the median, but by 19 to 28 in copper, TiN and AuAl₂, and in an earlier test by 38 in VN."}, "notes": ["The spectrum is that of independent particles, without local fields or spin–orbit coupling. The free electrons' damping isn't calculated, but taken as 0.1 eV. The transitions between bands are smeared by 0.1 eV, and their lifetimes, which would smooth peaks and dips, are left out.", "A reflectance is a flat surface's at normal incidence, and the colour is that of its mirror reflection in daylight. They and ε are means over polarisations. The film is free-standing and has that mean ε, and the sunlight is AM1.5G. The sphere is far smaller than the wavelength, and a value for a range is a mean over photon energy.", "r²SCAN puts the filled d bands of Ag too high, so any transitions from them begin too low, in a true metal by some tenths of an eV.", "The lowest plasmon is taken as the first energy at which ε₁ rises through zero with an ε₂ under 2, or under 5 if that zero is sharp. The strongest peak of energy loss can lie far higher. Over 8 eV ε₁ often grazes zero, so the plasmon can be many eV wide, and another zero could have counted. Its energy hasn't been tested against measurement."], "structure": {"cell": {"a": 5.067, "c": 27.039}, "sites": [["Ag", "6c", 0, 0, 0.1668], ["Ag", "6c", 0, 0, 0.3456], ["Ag", "6c", 0, 0, 0.4507], ["Zn", "3a", 0, 0, 0], ["Zn", "18h", 0.1654, 0.8346, 0.7445]], "relaxed_in": "r²SCAN", "starting_structure": "a calculated one from the Alexandria database"}, "values": {"unscreened_plasma_energy_of_free_electrons_eV": 5.26, "least_unscreened_plasma_energy_over_polarisations_eV": 4.52, "polarisation_of_plasmon_and_onset": "across c", "lowest_plasmon_eV": 8.99, "interband_onset_eV": null, "reflectance_percent": {"450 nm": 70, "550 nm": 69, "633 nm": 71, "650 nm": 71}, "permittivity_at_633_nm": {"ε1": -16, "ε2": 27}, "interband_ε2": {"0.5 eV": 84, "0.75 eV": 62, "1 eV": 40, "1.25 eV": 38, "1.5 eV": 44, "2 eV": 25, "3 eV": 12, "5 eV": 3.2}, "plasmonic_quality_−ε1/ε2_at_633_nm": 0.6, "colour_CIELAB": {"L*": 87, "a*": 1, "b*": 0, "C*": 1}, "sunlight_absorbed_by_an_opaque_piece_percent": 29, "daylight_through_a_10_nm_film_percent": 16, "width_of_hyperbolic_range_eV": 0.0, "absorption_of_a_small_sphere_in_water_um2_per_um3": {"400 to 700 nm": 11, "700 to 1350 nm": 3.3}, "mean_interband_ε2_from_800_to_2500_nm": 50}, "ground_state": {"method": "r²SCAN", "program": "dft", "energy_above_hull_meV_per_atom": 0, "magnetic_order": "none"}, "notes_on_the_results": {"notes": ["The free electrons' plasma energy is 5.26 eV (5.6 across c and 4.5 along c). The plasmon is given for light polarised across c, where the crystal conducts best. With the transitions between bands, the lowest plasmon lies at 8.99 eV, where that polarisation's ε₁ rises through zero and ε₂, with the free electrons' part, is 1.8.", "For light polarised across c, the ε₂ of the transitions between bands is already over 1 at 0.3 eV, the lowest energy that is looked at, so no onset is given. A clear window, in which it stays under 1 just above the plasmon, is looked for only where the plasmon lies under 5 eV.", "At 633 nm, depending on the polarisation, it reflects 69% across c and 73% along c, a contrast of 4 points.", "The absorption of a small sphere of it in water has no strong, clear peak between 0.5 and 5 eV, but rises to 164 μm² per μm³ by 5 eV. The sphere's plasmon needs ε₁ near −3.5 and a small ε₂.", "From 1.27 eV to 1.37 eV, ε₁ is negative for one polarisation and positive for another. But to count as hyperbolic it has to be larger in size than ε₂ in both, and no such range is 0.05 eV wide. Within that stretch it comes nearest at 1.32 eV, where ε is −7.0 + 39i across c and 0.86 + 46i along c."]}, "run_times": {"this_property": ["r²SCAN single point with independent-particle optics (13 atoms, 338 k-points, 169-point k-mesh for the optics, 161 bands, k·p interpolation between the k-points): 1.9 min on 4 vCPUs (Intel Xeon)."]}}